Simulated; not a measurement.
{"formula": "Sc4Sn3", "space_group": "I-43d", "property": "Bader charges", "method": {"name": "r²SCAN, with Bader's analysis of the density", "program": "our DFT code", "known_error": "In our tests on over 100 crystals, our DFT code's and VASP's mean charges of an element differed by 0.01 e in the median, and by about 0.3 e at most, in perchlorates, where our DFT code's match a calculation with all the electrons."}, "notes": ["A Bader charge is not an oxidation state: in a salt it's usually smaller, and in an alloy it also counts how the atoms share the space.", "Our own script averages the atoms' charges, and gives any maximum of the density on a bond between two like atoms of a non-metal or metalloid to those atoms.", "Electrons between the atoms, as in an electride, count as an atom's unless the density has a maximum there.", "The values leave out spin–orbit coupling."], "caution": "The crystal's structure or ground state is in some doubt; see the notes after the results.", "values": {"mean_charges_e": {"Sc": 1.45, "Sn": -1.94}, "mean_basin_volumes_Å3": {"Sc": 13.1, "Sn": 38.3}}, "structure": {"cell": {"a": 8.749}, "sites": [["Sc", "16c", 0.0735, 0.0735, 0.0735], ["Sn", "12a", 0.375, 0, 0.25]], "relaxed_in": "r²SCAN", "starting_structure": "a calculated one from the Alexandria database"}, "ground_state": {"method": "r²SCAN", "program": "our DFT code", "energy_above_hull_meV_per_atom": 13, "magnetic_order": "none"}, "notes_on_the_results": {"notes": ["The remaining notes are on the crystal's structure and ground state.", "The ground state's bands, in r²SCAN, touch or overlap only slightly, and that functional can close a real gap."]}, "run_times": {"this_property": ["Our DFT code, r²SCAN single point with Bader charges (14 atoms, 7×7×7 k-mesh): 34 s on 4 vCPUs (AMD EPYC)."]}}